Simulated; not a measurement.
{"formula": "ZnIn6Ga3", "space_group": "P2_1/c", "property": "electric field gradients and quadrupole couplings", "method": {"name": "r²SCAN", "program": "dft", "known_error": "In our tests on 74 crystals, 83 quadrupole couplings of various elements lay typically 10% from the measured ones, and within 25% four times in five, though small ones can be far off."}, "notes": ["The gradients are for atoms at rest. Vzz is the tensor's principal value of largest size. A coupling is the size of eQVzz/h, for the isotope's tabulated quadrupole moment Q (Stone, IAEA, INDC(NDS)-0833, 2021). A site's number counts its element's sites in the structure's order.", "Spin–orbit coupling is left out, which can move the gradients at and beside In. In our tests it moved some heavy elements' by next to nothing, and Bi's in Bi₂Se₃ by over half."], "caution": "Some of these results are doubtful; see the notes after them.", "structure": {"cell": {"a": 9.589, "b": 6.683, "c": 11.405, "beta": 140.53}, "sites": [["Zn", "2a", 0, 0, 0], ["In", "4e", 0.0806, 0.1312, 0.6616], ["In", "4e", 0.2793, 0.6051, 0.874], ["In", "4e", 0.412, 0.8811, 0.1808], ["Ga", "2b", 0.5, 0, 0], ["Ga", "4e", 0.177, 0.2621, 0.9672]], "relaxed_in": "r²SCAN", "starting_structure": "a calculated one from the Alexandria database"}, "values": {"sites": {"Zn": {"Vzz_1e21_V_per_m2": -1.43, "asymmetry": 0.13, "isotope": "67Zn", "quadrupole_coupling_size_MHz": 4.21, "highest_NQR_line_MHz": 1.26}, "In1": {"Vzz_1e21_V_per_m2": -4.08, "asymmetry": 0.32, "isotope": "115In", "quadrupole_coupling_size_MHz": 76.2, "highest_NQR_line_MHz": 12.6}, "In2": {"Vzz_1e21_V_per_m2": 3.56, "asymmetry": 0.8, "isotope": "115In", "quadrupole_coupling_size_MHz": 66.4, "highest_NQR_line_MHz": 10.5}, "In3": {"Vzz_1e21_V_per_m2": -8.39, "asymmetry": 1.0, "isotope": "115In", "quadrupole_coupling_size_MHz": 157, "highest_NQR_line_MHz": 23.9}, "Ga1": {"Vzz_1e21_V_per_m2": 6.15, "asymmetry": 0.68, "Vzz_axis": "at 77° to its shortest bond (to In)", "isotope": "69Ga", "quadrupole_coupling_size_MHz": 25.4, "highest_NQR_line_MHz": 13.7}, "Ga2": {"Vzz_1e21_V_per_m2": 3.27, "asymmetry": 0.29, "Vzz_axis": "at 73° to its shortest bond (to Zn)", "isotope": "69Ga", "quadrupole_coupling_size_MHz": 13.5, "highest_NQR_line_MHz": 6.85}}}, "ground_state": {"method": "r²SCAN", "program": "dft", "energy_above_hull_meV_per_atom": 43, "magnetic_order": "none"}, "notes_on_the_results": {"notes": ["At Ga2, a coarser mesh of k-points changes the gradient by 5%.", "By Löwdin's projections, Ga1's p orbital along the axis of Vzz holds 0.56 electrons, and the two across it 0.72 each on average; Ga2's p orbital along the axis of Vzz holds 0.64 electrons, and the two across it 0.74 each on average. These counts move charge from anions to cations, so they compare only between sites with like neighbours, and to about 0.03 electron. In our tests an imbalance of under 0.2 electron followed the gradient poorly.", "At Zn, In1, In2 and In3, a coarser mesh of k-points may change the gradient by up to a quarter, or by 0.04 × 10²¹ V/m² where it is small.", "Where the asymmetry is near 1, Vzz's sign and axis say little.", "The remaining notes are on the crystal's structure and ground state.", "The crystal's relaxation moved far from the starting structure."]}, "run_times": {"this_property": ["r²SCAN single point with electric field gradients, 2 runs (20 atoms): 45 s (200 k-points) and 60 s (420 k-points) on 16 vCPUs (Intel Xeon).", "r²SCAN single point (20 atoms, 210 k-points): 21 s on 16 vCPUs (AMD EPYC).", "Together these used 34 vCPU-minutes."]}}